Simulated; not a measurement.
{"formula": "Na2LiCuTe2", "space_group": "Ibam", "property": "spin–orbit splittings at the band edges", "method": {"name": "r²SCAN with spin–orbit coupling", "program": "dft", "known_error": "In our tests on 11 semiconductors with no atom heavier than tellurium, r²SCAN's split-off energies were typically 5% under the measured ones (in Carrier and Wei, arXiv:cond-mat/0403409), while its gaps are usually too narrow, and its spin splittings have had only one test against measurement (Sakano et al., arXiv:1205.3005)."}, "notes": ["The bands, and so the gap, were made self-consistent with spin–orbit coupling, with no atom moved.", "The crystal has an inversion, which with time reversal keeps every level twofold, so no band's spins are split.", "The remaining notes are on the crystal's structure and ground state.", "r²SCAN puts Cu's and Ag's filled d levels too high, so such a compound's gap is typically 0.6 to 1.1 eV too narrow, and can close.", "With spin–orbit coupling a gap in r²SCAN is usually too narrow, so it needn't be nearer the real one than the gap without."], "structure": {"cell": {"a": 6.279, "b": 14.357, "c": 6.269}, "sites": [["Na", "8j", 0.2438, 0.3328, 0], ["Li", "4a", 0, 0, 0.25], ["Cu", "4b", 0.5, 0, 0.25], ["Te", "8j", 0.2432, 0.6114, 0]], "relaxed_in": "r²SCAN", "starting_structure": "a calculated one from the Alexandria database"}, "values": {"r²SCAN_gap_without_the_coupling_eV": 1.91, "r²SCAN_gap_with_the_coupling_eV": 1.77, "valence_top_at": "Γ", "conduction_bottom_at": "Γ", "valence_split_off_energy_eV": 0.5, "valence_spin_splitting_meV": 0, "valence_spin_splitting_coefficient_α_eV_Å": 0, "conduction_spin_splitting_meV": 0, "conduction_spin_splitting_coefficient_α_eV_Å": 0}, "ground_state": {"method": "r²SCAN", "program": "dft", "energy_above_hull_meV_per_atom": 20, "magnetic_order": "none"}, "notes_on_the_results": {"notes": ["Without the coupling, the valence edge at Γ has three levels within 264 meV. With it, the second pair of levels there lies 145 meV lower than the first, and the third 605 meV lower. That fits one threefold level which the crystal field has split, with a split-off energy of 496 meV, though the levels' orbitals weren't examined.", "Without the coupling, the conduction edge isn't a threefold level that lies clear of the other bands, so it gets no split-off energy."]}, "run_times": {"this_property": ["r²SCAN+SOC single point with band energies (12 atoms, 32 k-points, with a search for the band edges over many further k-points): 8 s on 16 vCPUs (AMD EPYC)."]}}